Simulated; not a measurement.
{"material": "BaZr₀.₇₅Hf₀.₂₅O₃/Ba₀.₅Sr₀.₅HfO₃ on BaZr₀.₇₅Hf₀.₂₅O₃(001)", "family": "junctions of perovskite oxides", "design": {"substrate": "BaZr0.75Hf0.25O3", "face": "001", "first": "BaZr0.75Hf0.25O3", "second": "Ba0.5Sr0.5HfO3"}, "junction": "BaZr₀.₇₅Hf₀.₂₅O₃/Ba₀.₅Sr₀.₅HfO₃ on BaZr₀.₇₅Hf₀.₂₅O₃(001)", "structure": "perovskite", "substrate": "BaZr₀.₇₅Hf₀.₂₅O₃", "face": "(001)", "method": {"program": "dft", "version": "0.2.0 for most permittivities and relaxations of superlattices", "settings": "PAW at 520 eV. Each layer is relaxed in r²SCAN as a strained bulk crystal. Its band edges are those of a dielectric-dependent hybrid, which is PBE0 with its share of exact exchange set once to the inverse of the layer's electronic permittivity in r²SCAN. r²SCAN adds the shifts from a finer k-mesh and from spin–orbit coupling. The potentials at the atoms of an r²SCAN superlattice line up the two layers, whose middles are held while the interfaces relax, and the barriers are the mean of its two interfaces'."}, "check_against_measurements": {"summary": "The barrier for holes was compared with five measured junctions (Schafranek et al., 2011; Treske et al., 2015; Baniecki et al., 2017; Kim et al., 2019; Hoffmann et al., 2026), which are too few for a verdict. Two of the five are photoemission values that their authors think 0.3 and 0.4 eV too small, and two more junctions were left out since laboratories disagree. Its mean error was 0.58 eV in a value, more than the measured values' mean size of 0.34 eV, and 0.43 eV in a change between two junctions, which beats predicting no change (0.73 eV) only through one of the five. Two barriers calculated as 1.1 eV were measured as 0.16 and 0.30 eV, and one calculated as −0.54 eV as 0.15 eV. HSE06, which hadn't been chosen beforehand, did better on the same five, with 0.37 eV in a value and 0.16 eV in a change. The barrier for electrons did worse than predicting no change, with a mean error of 1.2 eV on six junctions, whose values were derived from valence offsets and gaps, or from tunnelling fits that their authors call underestimates (Kim et al., 2017 and 2019; Cho et al., 2021). Alloys and the gaps are unchecked.", "properties": {"barrier for holes": {"bar": "missed, with too few cases, an error in a change of 0.43 eV, against a bar of 0.35 and 0.73 for predicting no change, and an error in a value of 0.58 eV, against a bar of 0.17", "least_change_taken_as_resolved": "0.75 eV"}}, "failed": {"barrier for electrons": "an error in a change of 0.83 eV, against a bar of 0.13 and 0.27 for predicting no change"}}, "warnings": "An alloy is one small ordered cell, the interfaces are undoped, and the atoms don't vibrate. Whether a layer could be grown, or would relax its strain, separate or take another structure, is untested. Each bulk layer keeps a centre of inversion, so a ferroelectric is calculated unpolarised. The superlattice's free planes can polarise. In five junctions with a titanate, barring their moves in the plane changed the r²SCAN line-up by up to 0.05 eV. Relaxed in the DFT code's r²SCAN, eleven alloys' lattice constants lay from 0.1% below to 0.8% above the interpolated ones, so an alloy's strains can be out by that much. Two B cations in equal amounts are in rock-salt order, whose gap may be far from a random alloy's. The layers share an AO plane at one interface and a BO₂ plane at the other, and the barriers are the mean of the two. Those planes leave no charge even where the cations' valences differ, so any electron gas is left out.", "definitions": "The barrier for electrons is the second layer's conduction edge less the first's, and that for holes is the first's valence edge less the second's. Of the four methods, the last is the result, and the only one that the check against measurements speaks of. The substrate only sets the lattice in the plane. Strain is positive under tension, against a lattice that in an alloy is interpolated linearly between calculated ones.", "barriers_from_the_first_layer_into_the_second_eV": {"r²SCAN": {"electrons": 0.505, "holes": 0.019}, "HSE06": {"electrons": 0.555, "holes": 0.011}, "dielectric-dependent hybrid": {"electrons": 0.598, "holes": 0.091}, "that hybrid with spin–orbit coupling": {"electrons": 0.563, "holes": 0.099}}, "calculated_alignment": "between straddling and staggered, as one barrier is under 0.1 eV", "layers": [{"material": "BaZr₀.₇₅Hf₀.₂₅O₃", "is_an_ordered_model_of_an_alloy": true, "strains_along_the_cell_vectors_in_the_plane_percent": [0.0, 0.0], "principal_strains_in_the_plane_percent": [-0.0, -0.0], "strain_along_the_growth_percent": 0.0, "mean_bonds_A": {"Zr–O": 2.102, "Hf–O": 2.09}, "mean_B_O_B_angles_degrees": {"in the plane": 179.9, "across the plane": 180.0}, "electronic_permittivity_r2scan": 4.45, "share_of_exact_exchange": 0.225, "orbitals_of_the_edges_r2scan": {"valence": {"O 2p": 1.0}, "conduction": {"Zr 4d": 0.892, "Hf 5d": 0.107}}, "gap_eV": {"r²SCAN": 3.808, "HSE06": 4.774, "dielectric-dependent hybrid": 5.296, "that hybrid with spin–orbit coupling": 5.263}, "structure_before_relaxing_A": {"symbols": ["O", "O", "O", "O", "O", "O", "O", "O", "O", "O", "O", "O", "Zr", "Zr", "Zr", "Hf", "Ba", "Ba", "Ba", "Ba"], "cell": [[5.937, 0.0, 0.0], [0.0, 5.937, 0.0], [0.0, 0.0, 8.396]], "positions": [[1.335825, 1.632675, -0.209905], [4.304325, 1.335825, 0.209905], [1.632675, 4.601175, -0.209905], [4.601175, 4.304325, 0.209905], [0.296843, 0.0, 2.099], [2.671657, 2.9685, 2.099], [1.335825, 1.632675, 4.407905], [4.304325, 1.335825, 3.988095], [1.632675, 4.601175, 4.407905], [4.601175, 4.304325, 3.988095], [-0.296843, 0.0, 6.297], [3.265343, 2.9685, 6.297], [0.0, 0.0, 0.0], [2.9685, 2.9685, 0.0], [0.0, 0.0, 4.198], [2.9685, 2.9685, 4.198], [2.9685, 0.0, 2.099], [0.0, 2.9685, 2.099], [2.9685, 0.0, 6.297], [0.0, 2.9685, 6.297]]}, "structure_after_relaxing_A": {"symbols": ["O", "O", "O", "O", "O", "O", "O", "O", "O", "O", "O", "O", "Zr", "Zr", "Zr", "Hf", "Ba", "Ba", "Ba", "Ba"], "cell": [[5.937, 0.0, 0.0], [0.0, 5.937, 0.0], [2e-06, 9e-06, 8.39617]], "positions": [[1.486114, 1.482919, 8.396995], [4.454041, 1.486109, 0.000347], [1.482961, 4.4509, 8.395823], [4.450888, 4.454089, -0.000825], [-0.000226, -0.000893, 2.100908], [2.968723, 2.969337, 2.108717], [1.489222, 1.490859, 4.197294], [4.446129, 1.48927, 4.197718], [1.490873, 4.447739, 4.198452], [4.44778, 4.44615, 4.198876], [5.937228, 0.000901, 6.295263], [2.968279, 2.967671, 6.287454], [-0.0, -0.0, -0.0], [2.9685, 2.9685, -0.0], [1e-06, 4e-06, 4.198085], [2.968501, 2.968504, 4.198085], [2.968516, 9e-06, 2.102624], [-2e-06, 2.968543, 2.102656], [2.968486, -0.0, 6.293546], [4e-06, 2.968466, 6.293514]]}}, {"material": "Ba₀.₅Sr₀.₅HfO₃", "is_an_ordered_model_of_an_alloy": true, "strains_along_the_cell_vectors_in_the_plane_percent": [1.59, 1.59], "principal_strains_in_the_plane_percent": [1.59, 1.59], "strain_along_the_growth_percent": -0.82, "mean_bonds_A": {"Hf–O": 2.097}, "mean_B_O_B_angles_degrees": {"in the plane": 170.3, "across the plane": 163.2}, "electronic_permittivity_r2scan": 4.21, "share_of_exact_exchange": 0.238, "orbitals_of_the_edges_r2scan": {"valence": {"O 2p": 0.996}, "conduction": {"O 2p": 0.016, "Hf 5d": 0.981}}, "gap_eV": {"r²SCAN": 4.332, "HSE06": 5.341, "dielectric-dependent hybrid": 5.985, "that hybrid with spin–orbit coupling": 5.925}, "structure_before_relaxing_A": {"symbols": ["O", "O", "O", "O", "O", "O", "O", "O", "O", "O", "O", "O", "Hf", "Hf", "Hf", "Hf", "Ba", "Sr", "Ba", "Sr"], "cell": [[5.937, 0.0, 0.0], [0.0, 5.937, 0.0], [0.0, 0.0, 8.186084]], "positions": [[1.335825, 1.632675, -0.204669], [4.304325, 1.335825, 0.204669], [1.632675, 4.601175, -0.204669], [4.601175, 4.304325, 0.204669], [0.296826, 0.0, 2.046521], [2.671674, 2.9685, 2.046521], [1.335825, 1.632675, 4.297711], [4.304325, 1.335825, 3.888374], [1.632675, 4.601175, 4.297711], [4.601175, 4.304325, 3.888374], [-0.296826, 0.0, 6.139563], [3.265326, 2.9685, 6.139563], [0.0, 0.0, 0.0], [2.9685, 2.9685, 0.0], [0.0, 0.0, 4.093042], [2.9685, 2.9685, 4.093042], [2.9685, 0.0, 2.046521], [0.0, 2.9685, 2.046521], [2.9685, 0.0, 6.139563], [0.0, 2.9685, 6.139563]]}, "structure_after_relaxing_A": {"symbols": ["O", "O", "O", "O", "O", "O", "O", "O", "O", "O", "O", "O", "Hf", "Hf", "Hf", "Hf", "Ba", "Sr", "Ba", "Sr"], "cell": [[5.937, 0.0, 0.0], [0.0, 5.937, 0.0], [0.0, 0.0, 8.195877]], "positions": [[1.407443, 1.561182, 7.922832], [4.411171, 1.442635, 0.022388], [1.525829, 4.494365, 8.173489], [4.529557, 4.375818, 0.273045], [0.189837, 0.230449, 2.048969], [2.708685, 2.807934, 2.048969], [1.407443, 1.561182, 4.370983], [4.411171, 1.442635, 4.075551], [1.525829, 4.494365, 4.120326], [4.529557, 4.375818, 3.824894], [5.747163, -0.230449, 6.146908], [3.228315, 3.129066, 6.146908], [-0.0, 0.0, 0.0], [2.9685, 2.9685, 0.0], [-0.0, 0.0, 4.097939], [2.9685, 2.9685, 4.097939], [2.982124, -0.014915, 2.048969], [0.03152, 2.924423, 2.048969], [2.954876, 0.014915, 6.146908], [-0.03152, 3.012577, 6.146908]]}}], "superlattice": {"thicknesses_A": {"Ba₀.₅Sr₀.₅HfO₃": 22.5, "BaZr₀.₇₅Hf₀.₂₅O₃": 27.3}, "atoms_held": [1, 3, 6, 8, 11, 14, 17, 20, 23, 26, 29, 31, 34, 36, 39, 42, 45, 48, 51, 53, 56, 59, 63, 66, 70, 73, 76, 79, 82, 85, 89, 92, 95, 98, 102, 105, 108, 111, 115, 118], "structure_before_relaxing_A": {"symbols": ["O", "O", "O", "O", "O", "O", "O", "O", "O", "O", "O", "O", "O", "O", "O", "O", "O", "O", "O", "O", "O", "O", "O", "O", "O", "O", "O", "O", "O", "O", "O", "O", "O", "Hf", "Hf", "Hf", "Hf", "Hf", "Hf", "Hf", "Hf", "Hf", "Hf", "Hf", "Ba", "Ba", "Ba", "Sr", "Sr", "Sr", "Ba", "Ba", "Sr", "Sr", "Sr", "O", "O", "O", "O", "O", "O", "O", "O", "O", "O", "O", "O", "O", "O", "O", "O", "O", "O", "O", "O", "O", "O", "O", "O", "O", "O", "O", "O", "O", "O", "O", "O", "O", "O", "O", "O", "O", "O", "O", "Zr", "Zr", "Zr", "Zr", "Zr", "Zr", "Zr", "Zr", "Zr", "Zr", "Hf", "Hf", "Hf", "Ba", "Ba", "Ba", "Ba", "Ba", "Ba", "Ba", "Ba", "Ba", "Ba", "Ba", "Ba", "Ba"], "cell": [[5.937, 0.0, 0.0], [0.0, 5.937, 0.0], [6e-06, 2.9e-05, 49.826214]], "positions": [[1.40745, 1.561211, 49.553169], [1.407443, 1.561182, 7.922832], [1.407443, 1.561182, 16.118709], [4.411171, 1.442635, 8.218265], [4.411171, 1.442635, 16.414142], [1.525836, 4.494394, 49.803826], [1.525829, 4.494365, 8.173489], [1.525829, 4.494365, 16.369366], [4.529557, 4.375818, 8.468922], [4.529557, 4.375818, 16.664799], [0.189837, 0.230449, 2.048969], [0.189837, 0.230449, 10.244846], [0.189837, 0.230449, 18.440723], [2.708685, 2.807934, 2.048969], [2.708685, 2.807934, 10.244846], [2.708685, 2.807934, 18.440723], [1.407443, 1.561182, 4.370983], [1.407443, 1.561182, 12.56686], [1.407443, 1.561182, 20.762737], [4.411171, 1.442635, 4.075551], [4.411171, 1.442635, 12.271428], [4.411171, 1.442635, 20.467305], [1.525829, 4.494365, 4.120326], [1.525829, 4.494365, 12.316203], [1.525829, 4.494365, 20.51208], [4.529557, 4.375818, 3.824894], [4.529557, 4.375818, 12.020771], [4.529557, 4.375818, 20.216648], [5.747163, 5.706551, 6.146908], [5.747163, 5.706551, 14.342785], [3.228315, 3.129066, 6.146908], [3.228315, 3.129066, 14.342785], [3.228315, 3.129066, 22.538662], [0.0, 0.0, -0.0], [5.937, 5.937, 8.195877], [5.937, 5.937, 16.391754], [2.9685, 2.9685, 8.195877], [2.9685, 2.9685, 16.391754], [0.0, 5.937, 4.097939], [5.937, 5.937, 12.293816], [5.937, 5.937, 20.489693], [2.9685, 2.9685, 4.097939], [2.9685, 2.9685, 12.293816], [2.9685, 2.9685, 20.489693], [2.982124, 5.922085, 2.048969], [2.982124, 5.922085, 10.244846], [2.982124, 5.922085, 18.440723], [0.03152, 2.924423, 2.048969], [0.03152, 2.924423, 10.244846], [0.03152, 2.924423, 18.440723], [2.954876, 0.014915, 6.146908], [2.954876, 0.014915, 14.342785], [5.90548, 3.012577, 6.146908], [5.90548, 3.012577, 14.342785], [5.90548, 3.012577, 22.538662], [1.486112, 1.482912, 24.638529], [1.486114, 1.482921, 33.034699], [1.486116, 1.48293, 41.430869], [4.454042, 1.486111, 24.638051], [4.454044, 1.48612, 33.034221], [4.454046, 1.486129, 41.430391], [4.454041, 1.486109, 0.000347], [1.48296, 4.450893, 24.637357], [1.482962, 4.450902, 33.033527], [1.482963, 4.450911, 41.429697], [4.450888, 4.454091, 24.636879], [4.45089, 4.4541, 33.033049], [4.450892, 4.454109, 41.429219], [4.450894, 4.454118, 49.825389], [5.936774, 5.936109, 26.738612], [5.936777, 5.936118, 35.134782], [5.936779, 5.936127, 43.530952], [2.968723, 2.969339, 26.746421], [2.968725, 2.969348, 35.142591], [2.968727, 2.969357, 43.538761], [1.489222, 1.490861, 28.834998], [1.489225, 1.49087, 37.231168], [1.489226, 1.490879, 45.627338], [4.44613, 1.489272, 28.835422], [4.446131, 1.489281, 37.231592], [4.446133, 1.48929, 45.627762], [1.490873, 4.447741, 28.836156], [1.490875, 4.44775, 37.232326], [1.490878, 4.447759, 45.628496], [4.44778, 4.446152, 28.83658], [4.447782, 4.446161, 37.23275], [4.447784, 4.44617, 45.62892], [0.000227, 0.000894, 22.536797], [0.000229, 0.000903, 30.932967], [0.000231, 0.000912, 39.329137], [0.000233, 0.000921, 47.725307], [2.968279, 2.967673, 30.925158], [2.968282, 2.967682, 39.321328], [2.968283, 2.967691, 47.717498], [5.937001, 5.937002, 24.637704], [5.937003, 5.937011, 33.033874], [5.937005, 5.93702, 41.430044], [2.9685, 2.968502, 24.637704], [2.968502, 2.968511, 33.033874], [2.968504, 2.96852, 41.430044], [2.9685, 2.9685, -0.0], [5.937002, 5.937006, 28.835789], [5.937004, 5.937015, 37.231959], [6e-06, 5.937024, 45.628129], [2.968501, 2.968506, 28.835789], [2.968503, 2.968515, 37.231959], [2.968505, 2.968524, 45.628129], [2.968516, 5.937011, 26.740328], [2.968519, 2e-05, 35.136498], [2.96852, 2.9e-05, 43.532668], [5.936999, 2.968545, 26.74036], [5.937001, 2.968554, 35.13653], [5.937002, 2.968563, 43.5327], [2.968484, 5.936993, 22.53508], [2.968486, 5.937002, 30.93125], [2.968489, 5.937011, 39.32742], [2.96849, 5.93702, 47.72359], [5e-06, 2.968468, 30.931218], [7e-06, 2.968477, 39.327388], [9e-06, 2.968486, 47.723558]]}, "structure_after_relaxing_A": {"symbols": ["O", "O", "O", "O", "O", "O", "O", "O", "O", "O", "O", "O", "O", "O", "O", "O", "O", "O", "O", "O", "O", "O", "O", "O", "O", "O", "O", "O", "O", "O", "O", "O", "O", "Hf", "Hf", "Hf", "Hf", "Hf", "Hf", "Hf", "Hf", "Hf", "Hf", "Hf", "Ba", "Ba", "Ba", "Sr", "Sr", "Sr", "Ba", "Ba", "Sr", "Sr", "Sr", "O", "O", "O", "O", "O", "O", "O", "O", "O", "O", "O", "O", "O", "O", "O", "O", "O", "O", "O", "O", "O", "O", "O", "O", "O", "O", "O", "O", "O", "O", "O", "O", "O", "O", "O", "O", "O", "O", "O", "Zr", "Zr", "Zr", "Zr", "Zr", "Zr", "Zr", "Zr", "Zr", "Zr", "Hf", "Hf", "Hf", "Ba", "Ba", "Ba", "Ba", "Ba", "Ba", "Ba", "Ba", "Ba", "Ba", "Ba", "Ba", "Ba"], "cell": [[5.937, 0.0, 0.0], [0.0, 5.937, 0.0], [6e-06, 2.9e-05, 49.826214]], "positions": [[1.479381, 1.480773, 49.632017], [1.407443, 1.561182, 7.922832], [1.4109, 1.558431, 16.124439], [4.411171, 1.442635, 8.218265], [4.415132, 1.444934, 16.414234], [1.492739, 4.46296, 49.808782], [1.525829, 4.494365, 8.173489], [1.524563, 4.491559, 16.373614], [4.529557, 4.375818, 8.468922], [4.528609, 4.377582, 16.667175], [0.162183, 0.208956, 2.044211], [0.189837, 0.230449, 10.244846], [0.183906, 0.230733, 18.446621], [2.732632, 2.827956, 2.050342], [2.708685, 2.807934, 10.244846], [2.716437, 2.809418, 18.44708], [1.395329, 1.573523, 4.349775], [1.407443, 1.561182, 12.56686], [1.38636, 1.584136, 20.768513], [4.399207, 1.42895, 4.077167], [4.411171, 1.442635, 12.271428], [4.391358, 1.422566, 20.485086], [1.540138, 4.507074, 4.116422], [1.525829, 4.494365, 12.316203], [1.549279, 4.517576, 20.516908], [4.546707, 4.359138, 3.83017], [4.529557, 4.375818, 12.020771], [4.552213, 4.354887, 20.241798], [5.751087, 5.707779, 6.145699], [5.747163, 5.706551, 14.342785], [3.225374, 3.127229, 6.147195], [3.228315, 3.129066, 14.342785], [3.205406, 3.116949, 22.552198], [0.01424, -0.003586, -0.011004], [5.937, 5.937, 8.195877], [5.937458, 5.935591, 16.394801], [2.9685, 2.9685, 8.195877], [2.970134, 2.966715, 16.395114], [5.936329, 5.933032, 4.094931], [5.937, 5.937, 12.293816], [5.940143, 5.937129, 20.499234], [2.974727, 2.970243, 4.097773], [2.9685, 2.9685, 12.293816], [2.965948, 2.964291, 20.501649], [2.981434, 5.924613, 2.028844], [2.982124, 5.922085, 10.244846], [2.98563, 5.915973, 18.449601], [0.046521, 2.917006, 2.052938], [0.03152, 2.924423, 10.244846], [0.034804, 2.92034, 18.443658], [2.95306, 0.018022, 6.143443], [2.954876, 0.014915, 14.342785], [5.905327, 3.012527, 6.145894], [5.90548, 3.012577, 14.342785], [5.895023, 3.016945, 22.547326], [1.487279, 1.482851, 24.438337], [1.486114, 1.482921, 33.034699], [1.478038, 1.491119, 41.399451], [4.491158, 1.528673, 24.61351], [4.454044, 1.48612, 33.034221], [4.446259, 1.478799, 41.432805], [4.461782, 1.472977, 0.010162], [1.439364, 4.413513, 24.592243], [1.482962, 4.450902, 33.033527], [1.490368, 4.458996, 41.427063], [4.408972, 4.49706, 24.819935], [4.45089, 4.4541, 33.033049], [4.458082, 4.447145, 41.458022], [4.504357, 4.416054, 50.005589], [6.035444, 6.016156, 26.727656], [5.936777, 5.936118, 35.134782], [5.981214, 5.975291, 43.532583], [2.882456, 2.882384, 26.738426], [2.968725, 2.969348, 35.142591], [2.92384, 2.932257, 43.536889], [1.479985, 1.49909, 28.909621], [1.489225, 1.49087, 37.231168], [1.496297, 1.485544, 45.711683], [4.436246, 1.479499, 28.823133], [4.446131, 1.489281, 37.231592], [4.451336, 1.495357, 45.619569], [1.500086, 4.457264, 28.830655], [1.490875, 4.44775, 37.232326], [1.48616, 4.44471, 45.634186], [4.453295, 4.439329, 28.757494], [4.447782, 4.446161, 37.23275], [4.441553, 4.454133, 45.53301], [-0.164529, -0.21741, 22.549496], [-0.024229, -0.023827, 30.928397], [0.000231, 0.000912, 39.329137], [-0.100665, -0.081239, 47.729746], [2.99473, 2.990724, 30.921167], [2.968282, 2.967682, 39.321328], [3.062907, 3.054469, 47.709366], [5.923588, 5.937666, 24.622555], [5.937003, 5.937011, 33.033874], [0.003368, 5.940235, 41.431089], [2.967028, 2.9793, 24.628067], [2.968502, 2.968511, 33.033874], [2.964504, 2.965542, 41.428864], [2.972967, 2.956827, -0.016654], [5.941928, 5.943396, 28.827979], [5.937004, 5.937015, 37.231959], [-0.004889, 5.933013, 45.630692], [2.96026, 2.962883, 28.829736], [2.968503, 2.968515, 37.231959], [2.973815, 2.97342, 45.623319], [2.965106, 5.938184, 26.750004], [2.968519, 5.93702, 35.136498], [2.967827, 0.000722, 43.529102], [5.928887, 2.974131, 26.724734], [5.937001, 2.968554, 35.13653], [5.937037, 2.968434, 43.531243], [2.960318, 5.945305, 22.572019], [2.969684, 5.93497, 30.929981], [2.968489, 5.937011, 39.32742], [2.967963, 5.93797, 47.704833], [-0.003963, 2.97134, 30.927896], [7e-06, 2.968477, 39.327388], [0.004856, 2.965683, 47.725902]]}}, "run_times": ["r²SCAN relaxation of a strained layer in the DFT code, 4 runs (20 atoms): 50 to 118 s each on 16 vCPUs (AMD EPYC, Intel Xeon).", "r²SCAN bands and permittivity of a strained layer in the DFT code, 2 runs (20 atoms): 142 to 230 s each on 16 vCPUs (AMD EPYC, Intel Xeon).", "r²SCAN, HSE06, dielectric-dependent hybrid and spin–orbit levels of a strained layer in the DFT code, 2 runs (20 atoms): 202 to 584 s each on 16 vCPUs (AMD EPYC, Intel Xeon).", "r²SCAN relaxation of the superlattice (120 atoms): 536 s on 16 vCPUs (Intel Xeon)."]}